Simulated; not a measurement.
{"formula": "C19H13N3", "space_group": "P-1", "property": "spin–orbit splittings at the band edges", "method": {"name": "r²SCAN with spin–orbit coupling", "program": "dft", "known_error": "In our tests on 11 semiconductors with no atom heavier than tellurium, r²SCAN's split-off energies were typically 5% under the measured ones (in Carrier and Wei, arXiv:cond-mat/0403409), while its gaps are usually too narrow, and its spin splittings have had only one test against measurement (Sakano et al., arXiv:1205.3005)."}, "notes": ["The bands, and so the gap, were made self-consistent with spin–orbit coupling, with no atom moved.", "The crystal has an inversion, which with time reversal keeps every level twofold, so no band's spins are split.", "Coordinates of k are in the reciprocal axes of the conventional cell.", "The remaining notes are on the crystal's structure and ground state.", "In a crystal of molecules, the gap in r²SCAN+rVV10 was typically 35 to 45% narrower than by G₀W₀ in our tests."], "structure": {"cell": {"a": 6.301, "b": 7.823, "c": 14.771, "alpha": 103.61, "beta": 94.74, "gamma": 91.4}, "sites": [["C", "2i", -0.0044, 0.4114, 0.3347], ["C", "2i", 0.0828, 0.1149, 0.7625], ["C", "2i", 0.1, 0.7909, 0.5406], ["C", "2i", 0.1104, 0.2737, 0.4598], ["C", "2i", 0.1157, 0.8138, 0.2286], ["C", "2i", 0.1568, 0.3753, 0.3962], ["C", "2i", 0.2125, 0.652, 0.6648], ["C", "2i", 0.2451, 0.8127, 0.9097], ["C", "2i", 0.2594, 0.7535, 0.6027], ["C", "2i", 0.275, 0.6391, 0.9138], ["C", "2i", 0.2719, 0.2423, 0.525], ["C", "2i", 0.2803, 0.8073, 0.2972], ["C", "2i", 0.3847, 0.1012, 0.8833], ["C", "2i", 0.3722, 0.3413, 0.1359], ["C", "2i", 0.406, 0.9097, 0.8823], ["C", "2i", 0.4028, 0.1682, 0.1409], ["C", "2i", 0.4143, 0.2209, 0.5819], ["C", "2i", 0.4274, 0.7961, 0.3543], ["C", "2i", 0.4666, 0.5622, 0.8912], ["H", "2i", 0.0315, 0.4919, 0.287], ["H", "2i", 0.0972, 0.873, 0.9295], ["H", "2i", 0.1365, 0.8681, 0.4914], ["H", "2i", 0.1603, 0.0482, 0.7026], ["H", "2i", 0.151, 0.5661, 0.9375], ["H", "2i", 0.2221, 0.4009, 0.1519], ["H", "2i", 0.3181, 0.4279, 0.3974], ["H", "2i", 0.2774, 0.0926, 0.1621], ["H", "2i", 0.3375, 0.6216, 0.7127], ["H", "2i", 0.4209, 0.8045, 0.6023], ["H", "2i", 0.4161, 0.1827, 0.9544], ["H", "2i", 0.4952, 0.4293, 0.8969], ["H", "2i", 0.4988, 0.143, 0.8406], ["N", "2i", 0.0418, 0.2294, 0.912], ["N", "2i", 0.1325, 0.7445, 0.1348], ["N", "2i", 0.1734, 0.1447, 0.8506]], "relaxed_in": "r²SCAN+rVV10", "starting_structure": "a measured one from the Crystallography Open Database"}, "values": {"r²SCAN_gap_without_the_coupling_eV": 2.97, "r²SCAN_gap_with_the_coupling_eV": 2.97, "valence_top_at": "near k = (0.5, −0.5, 0.12)", "conduction_bottom_at": "Γ", "valence_spin_splitting_meV": 0, "valence_spin_splitting_coefficient_α_eV_Å": 0, "conduction_spin_splitting_meV": 0, "conduction_spin_splitting_coefficient_α_eV_Å": 0}, "ground_state": {"method": "r²SCAN+rVV10", "program": "dft", "energy_above_hull_meV_per_atom": 326, "magnetic_order": "none"}, "notes_on_the_results": {"notes": ["Without the coupling, neither edge is a threefold level that lies clear of the other bands, so no split-off energy is given.", "The remaining notes are on the crystal's structure and ground state.", "Its volume ends 6% smaller than in the measured structure from which it began. The calculation leaves out thermal and zero-point expansion."]}, "run_times": {"this_property": ["r²SCAN single point, 2 runs (70 atoms): 9 s (18 k-points) and 17 s (60 k-points) on 16 vCPUs (AMD EPYC).", "r²SCAN single point with band energies, 2 runs (70 atoms, 18 k-points): 11 s (bands at 31 k-points) and 32 s (bands at 82 k-points) on 16 vCPUs (AMD EPYC).", "r²SCAN+SOC single point with band energies (70 atoms, 18 k-points, with a search for the band edges over many further k-points): 32 s on 16 vCPUs (AMD EPYC).", "Together these used 27 vCPU-minutes."]}}